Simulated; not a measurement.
{"formula": "POBr3", "space_group": "Pnma", "property": "electric field gradients and quadrupole couplings", "method": {"name": "r²SCAN+rVV10", "program": "dft", "known_error": "In our tests on 74 crystals, 83 quadrupole couplings of various elements lay typically 10% from the measured ones, and within 25% four times in five, though small ones can be far off."}, "notes": ["The gradients are for atoms at rest. Vzz is the tensor's principal value of largest size. A coupling is the size of eQVzz/h, for the isotope's tabulated quadrupole moment Q (Stone, IAEA, INDC(NDS)-0833, 2021). A site's number counts its element's sites in the structure's order.", "The remaining notes are on the crystal's structure and ground state.", "In a crystal of molecules, the gap in r²SCAN+rVV10 was typically 35 to 45% narrower than by G₀W₀ in our tests."], "values": {"sites": {"P": {"Vzz_1e21_V_per_m2": -6.49, "asymmetry": 0.04}, "O": {"Vzz_1e21_V_per_m2": 7.47, "asymmetry": 0.07, "isotope": "17O", "quadrupole_coupling_size_MHz": 4.63, "highest_NQR_line_MHz": 1.39}, "Br1": {"Vzz_1e21_V_per_m2": 67.3, "asymmetry": 0.02, "Vzz_axis": "towards a neighbouring P", "isotope": "79Br", "quadrupole_coupling_size_MHz": 502, "highest_NQR_line_MHz": 251}, "Br2": {"Vzz_1e21_V_per_m2": 67.2, "asymmetry": 0.02, "Vzz_axis": "towards a neighbouring P", "isotope": "79Br", "quadrupole_coupling_size_MHz": 502, "highest_NQR_line_MHz": 251}}}, "structure": {"cell": {"a": 9.135, "b": 9.71, "c": 6.143}, "sites": [["P", "4c", 0.1954, 0.25, 0.1316], ["O", "4c", 0.3406, 0.25, 0.0292], ["Br", "4c", 0.0186, 0.25, 0.8949], ["Br", "8d", 0.1574, 0.0716, 0.3389]], "relaxed_in": "r²SCAN+rVV10", "starting_structure": "a measured one from the Crystallography Open Database"}, "ground_state": {"method": "r²SCAN+rVV10", "program": "dft", "energy_above_hull_meV_per_atom": 3, "magnetic_order": "none"}, "notes_on_the_results": {"notes": ["By Löwdin's projections, Br1's p orbital along the axis of Vzz holds 1.30 electrons, and the two across it 1.92 each on average; Br2's p orbital along the axis of Vzz holds 1.31 electrons, and the two across it 1.92 each on average. These counts move charge from anions to cations, so they compare only between sites with like neighbours, and to about 0.03 electron. In our tests such counts followed large changes of a gradient, but not always those of about 10%.", "The remaining notes are on the crystal's structure and ground state.", "Its volume ends 6% smaller than in the measured structure from which it began. The calculation leaves out thermal and zero-point expansion."]}, "run_times": {"this_property": ["r²SCAN+rVV10 single point with electric field gradients (20 atoms, 72 k-points): 8 s on 16 vCPUs (AMD EPYC).", "r²SCAN+rVV10 single point (20 atoms, 72 k-points): 11 s on 16 vCPUs (AMD EPYC).", "Together these used 5.1 vCPU-minutes."]}}